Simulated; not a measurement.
{"formula": "K2ReH9", "space_group": "P-62m", "property": "each d shell's own U and V, and the gap and moments with them", "method": {"name": "linear response for U and V, starting from the crystal as relaxed in r²SCAN", "program": "dft", "settings": {"element": "Re"}, "run_in": "PBEsol+U", "as_run": ["The DFT code calculated U by linear response in PBEsol, without spin and with no atom moved, and repeated that until U was self-consistent."], "by_quantity": ["band gap: PBEsol with its own U and V; with U alone"], "in_general": "U, the repulsion within a d shell, and V, that with the ligands' p shells, come from their occupations' response to shifted levels, self-consistently in PBEsol, on the ground state's structure and magnetic order. A U belongs to its functional and orbitals, here the 2+ ions'. Gaps missed measured ones by 0.7 eV on average. A 3d oxide's valence top can be falsely O p, as in LiCoO₂. The DFT code calculates the states, their responses and each U and V. Our own scripts take means, gaps and orbitals' shares from its outputs, and the middle of any V that it gives only as a range.", "caveats": ["A U is meant for localised electrons, and where the d bands are wide, as in most alloys, it may make a gap or a moment worse. Our tests against measured gaps had only oxides, chalcogenides and halides.", "U and V are calculated, but the orbitals on which they act were chosen here partly for giving gaps nearer to some measured ones, perhaps including this crystal's."]}, "notes": ["A U is meant for localised electrons, and where the d bands are wide, as in most alloys, it may make a gap or a moment worse. Our tests against measured gaps had only oxides, chalcogenides and halides."], "structure": {"cell": {"a": 9.508, "c": 5.516}, "sites": [["K", "3f", 0.408, 0, 0], ["K", "3g", 0.7372, 0, 0.5], ["Re", "1a", 0, 0, 0], ["Re", "2d", "1/3", "2/3", 0.5], ["H", "3f", 0.8241, 0, 0], ["H", "6i", 0.1271, 0, 0.2155], ["H", "6k", 0.1435, 0.51, 0.5], ["H", "12l", 0.2228, 0.6909, 0.2786]], "relaxed_in": "r²SCAN", "starting_structure": "a measured one from the Crystallography Open Database"}, "values": {"mean_U_by_linear_response_in_eV": 3.3, "mean_V_to_the_ligands_by_linear_response_in_eV": null, "band_gap_by_PBEsol+U+V_in_eV": "5.09 (with U alone)", "largest_moment_of_an_atom_by_PBEsol+U+V_in_μB": "0 (with U alone)", "d_share_of_the_valence-band_top_by_PBEsol+U+V_in_%": "16 (with U alone)"}, "notes_on_the_results": {"notes": ["The DFT code calculated U by linear response in PBEsol, without spin and with no atom moved, and repeated that until U was self-consistent.", "U: Re1 3.30 and Re2 3.30 eV. The term between neighbours, V, is calculated here only for bonds to C, N, P, As, Sb, O, S, Se, Te, F, Cl, Br or I, and these atoms have none.", "Raising the d levels of one Re atom drives electrons out of its shell at 0.539 per eV with the potential held, and at 0.194 once the other electrons have responded. U is roughly the difference of those two rates' reciprocals.", "Occupations of the natural d orbitals, out of 1: Re1, 5.81 electrons, 0.63, 0.59 × 2, 0.55 × 2 of each spin; Re2, 5.82 electrons, 0.63, 0.60 × 2, 0.55 × 2 of each spin.", "Band gap: U gives 5.09 eV, and plain PBEsol gives 5.14 eV.", "Within 0.3 eV of the k-mesh's band edges, the valence band is 16% Re d and 84% other orbitals, and the conduction band 30% Re d and 70% other orbitals. Here d is counted on the 2+ ions' orbitals, and the other orbitals are all the rest, such as s bands and the other cations' empty shells."]}, "run_times": {"this_calculation": ["PBEsol+U self-consistent Hubbard parameters by DFPT with ground states and bands (36 atoms, 2×2×2 k-mesh, 2-point q-mesh): 69 s on 16 vCPUs (AMD EPYC)."]}}